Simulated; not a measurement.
{"layers_of": "N", "formula": "N", "series": "Only the coverage changes.", "face": "Mo₅Si₃(110)", "about": "Part of a network of reactions for the thermal atomic layer deposition of Mo5Si3 on itself. The slab was cut from the crystal at rev-vdW-DF2's lattice (a = 9.661, c = 4.905 Å), and is 6.8 Å thick, with its lowest 39% of atoms held and Si outermost. In rev-vdW-DF2 it had the lowest surface energy of 18 endings of 3 low-index faces that aren't polar, each in its smallest cell, at chemical potentials midway between those of the film's equilibria with its two neighbouring solids. In rev-vdW-DF2's tests of this slab with Cl, CO and an adatom, a finer k-mesh than the energies' moved an energy of adsorption by up to 0.01 eV (0.7%), a wider cell (where the site was the same) by 0.010 eV (0.5%), and more held layers by 0.11 eV (5.8%), where the percentages are of those energies' mean size.", "method": "Plane-wave PAW DFT in our DFT code. rev-vdW-DF2 made the structures and vibrations, from starts that learned potentials proposed, and r²SCAN+rVV10, optB88-vdW and RPBE are single points on those structures. optB88-vdW is close kin to rev-vdW-DF2, so their agreement shows little. RPBE has no dispersion, so it binds large fragments too weakly, to the slab and to each other. A star marks what is adsorbed. Energies are electronic, with no zero-point energy unless they say so. PET-MAD ran with D3 dispersion. The slab is Mo30Si24, with its lowest 21 atoms held, in a cell of 1.01 nm² by 22.5 Å, with a dipole correction. Its k-mesh is 2×2 shifted for structures and 3×3 for energies, which are extrapolated from a Gaussian smearing of 0.2 eV. Each energy had a search for lower electronic states. rev-vdW-DF2's also tested for a magnet, and the other methods have spin only where it found one. Each layer is the lowest that was found with every copy whole and touching the slab, and with no atom of the slab over about 1.8 Å from its site. It has to repeat with the cell, so an order that doesn't fit is missed. Copies may not come within bonding distance, of about 1.25 single bonds, except by metal, Si or B atoms, or as bare P. Nothing here tests a layer against breaking up, or against a compound of the film.", "known_errors": ["Against 9 binding energies of H, O and small molecules on Ru, Rh and Ir, derived from measurements, the mean absolute error was 0.33 eV (29% of the mean size) in rev-vdW-DF2, 0.49 (43%) in r²SCAN+rVV10, 0.33 (29%) in optB88-vdW and 0.29 (25%) in RPBE. In rev-vdW-DF2, all of them were too strong. RPBE's error is mostly that of NH₃ and two alkanes, which it binds too weakly or not at all. In rev-vdW-DF2, 7 differences between them of over 0.2 eV (0.61 on average) were 25% off, and 100% had the right sign. So rev-vdW-DF2 missed our pass mark (0.2 eV and 25%, with differences under 50% off and 85% right in sign). Trends between faces are barely tested. No measured case had a halogen, a precursor or a large ligand, or was on Mo or a compound.", "Against the 7 densest layers seen in vacuum on Ru and Rh, the mean absolute error was 0.10 of a layer (17% of the mean size) in rev-vdW-DF2, 0.14 (23%) in r²SCAN+rVV10, 0.10 (17%) in optB88-vdW and 0.08 (14%) in RPBE. Ours end where one more molecule binds by under 30 kT, partly at assumed temperatures, and Cl's and Br's were 56% and 31% too dense in rev-vdW-DF2, though slow sticking may limit the measured ones. Against 2 measured falls of binding with coverage on Ru, the mean absolute error was 0.18 eV (41% of the mean size) in rev-vdW-DF2, 0.15 (34%) in r²SCAN+rVV10, 0.18 (40%) in optB88-vdW and 0.07 (16%) in RPBE. So rev-vdW-DF2 met our pass mark (20% in the layers, and 0.2 eV and 50% in the falls). No measured case was of a large ligand, or on Mo or a compound.", "For 42 random fragments and faces, a search twice as long from another seed differed by 0.010 eV a copy on average over 216 counts (4% of their mean change with coverage), and 0.24 at worst, where no atom of the slab had moved by over 0.8 Å. Where one had, it was 0.037 eV a copy on average over 69 counts (11% of their mean change with coverage), and 0.23 at worst.", "In 54 random cases with no spin in the narrower cells, VASP's r²SCAN+rVV10 gave the changes in a copy's mean energy with coverage within 0.011 eV of this program's on average (2.4% of their mean size), and 0.05 eV at worst."], "search": "At each count the learned potential PET-MAD began 64 to 96 relaxations, of ordered and random arrangements and of changes to the lowest. Another learned potential also ranked the lowest, with short anneals. DFT relaxed up to 4 of each count, and a lower one may exist.", "reaction": "½ N2(g) → N*", "how_to_read": "A further copy's energy is the mean for those added since the row before. Structures have z from the clean slab's highest atom. Only the last listed copy vibrates, with everything else still, and it needn't be a typical one.", "clean_face_in_rev-vdW-DF2": {"sides_Å": [[10.04, 0.0], [-0.74, 10.01]], "repeats_of_its_smallest_cell": 3, "work_function_eV": 4.92, "highest_atoms_Å": "Mo 1.76 9.10 -2.03; Mo 5.35 5.76 -2.03; Mo 8.95 2.43 -2.03; Mo 5.74 2.58 -2.03; Mo 8.59 9.25 -2.03; Mo 2.15 5.92 -2.03; Si 4.12 0.83 -0.90; Si 6.97 7.51 -0.90; Si 0.53 4.17 -0.90; Mo 3.24 3.49 -1.02; Mo 6.84 0.16 -1.02; Mo -0.35 6.83 -1.02; Mo 1.40 1.51 -1.02; Mo 4.26 8.19 -1.02; Mo 7.85 4.85 -1.02; Si 0.16 9.18 0.00; Si 3.75 5.84 0.00; Si 7.34 2.50 0.00; Si 1.95 7.51 0.00; Si 5.55 4.17 0.00; Si 9.14 0.83 0.00"}, "layers": [{"copies": 1, "per_nm²": 1.0, "each_further_copy_eV": {"rev-vdW-DF2": -0.98, "r²SCAN+rVV10": -1.07, "optB88-vdW": -0.98, "RPBE": -0.55, "range": "0.52 eV, 58% of their mean size (0.09 eV without RPBE)", "signs": "agree"}, "in_rev-vdW-DF2": {"copies_by_their_bonds": {"N to 2 Mo and 1 Si": 1}, "bonds_to_the_slab_Å": {"N–Mo": "1.99", "N–Si": "1.80"}, "mean_bader_charge_e": -1.52, "work_function_eV": 4.98, "largest_move_of_a_slab_atom_Å": 0.14, "the_last_copy's_wavenumbers_cm-1": "465 506 540", "structure_Å": "N 1.58 3.19 0.12"}}, {"copies": 4, "per_nm²": 4.0, "each_further_copy_eV": {"rev-vdW-DF2": -0.69, "r²SCAN+rVV10": -0.79, "optB88-vdW": -0.69, "RPBE": -0.29, "range": "0.50 eV, 81% of their mean size (0.10 eV without RPBE)", "signs": "agree"}, "mean_of_all_copies_eV": {"rev-vdW-DF2": -0.76, "r²SCAN+rVV10": -0.86, "optB88-vdW": -0.76, "RPBE": -0.36}, "in_rev-vdW-DF2": {"copies_by_their_bonds": {"N to 2 Mo and 1 Si": 3, "N to 1 Mo and 2 Si": 1}, "bonds_to_the_slab_Å": {"N–Mo": "1.97 to 2.23", "N–Si": "1.75 to 1.79"}, "to_the_nearest_other_copy_Å": "3.01 to 3.05", "mean_bader_charge_e": -1.63, "work_function_eV": 5.25, "largest_move_of_a_slab_atom_Å": 0.17, "the_last_copy_is_bonded": "N to 2 Mo and 1 Si", "the_last_copy's_wavenumbers_cm-1": "480 516 543", "structure_Å": "N 7.72 1.13 0.90; N 1.67 3.13 0.16; N 9.48 5.21 0.15; N 5.92 8.43 0.10"}}, {"copies": 6, "per_nm²": 6.0, "each_further_copy_eV": {"rev-vdW-DF2": -0.35, "r²SCAN+rVV10": -0.47, "optB88-vdW": -0.39, "RPBE": -0.08, "range": "0.39 eV, 121% of their mean size (0.12 eV without RPBE)", "signs": "agree"}, "mean_of_all_copies_eV": {"rev-vdW-DF2": -0.62, "r²SCAN+rVV10": -0.73, "optB88-vdW": -0.64, "RPBE": -0.26}, "in_rev-vdW-DF2": {"copies_by_their_bonds": {"N to 1 Mo and 2 Si": 4, "N to 2 Mo and 1 Si": 2}, "bonds_to_the_slab_Å": {"N–Mo": "1.98 to 2.30", "N–Si": "1.72 to 1.80"}, "to_the_nearest_other_copy_Å": "2.99 to 4.46", "mean_bader_charge_e": -1.81, "work_function_eV": 5.83, "largest_move_of_a_slab_atom_Å": 0.17, "the_last_copy_is_bonded": "N to 1 Mo and 2 Si", "the_last_copy's_wavenumbers_cm-1": "297 628 655", "structure_Å": "N 3.07 1.81 0.16; N 6.92 3.91 0.95; N 9.56 5.11 0.18; N 7.68 0.90 0.88; N 0.52 7.82 0.95; N 3.57 7.29 0.88"}}, {"copies": 8, "per_nm²": 8.0, "each_further_copy_eV": {"rev-vdW-DF2": -0.35, "r²SCAN+rVV10": -0.51, "optB88-vdW": -0.39, "RPBE": 0.1, "range": "0.61 eV, 181% of their mean size (0.16 eV without RPBE)", "signs": "differ, but only by RPBE's"}, "mean_of_all_copies_eV": {"rev-vdW-DF2": -0.55, "r²SCAN+rVV10": -0.68, "optB88-vdW": -0.58, "RPBE": -0.17}, "in_rev-vdW-DF2": {"copies_by_their_bonds": {"N to 1 Mo and 2 Si": 6, "N to 2 Mo and 2 Si": 1, "N to 2 Mo and 1 Si": 1}, "bonds_to_the_slab_Å": {"N–Mo": "1.96 to 2.31", "N–Si": "1.69 to 1.81"}, "to_the_nearest_other_copy_Å": "2.58 to 3.08", "copies_under_a_slab_atom": 1, "mean_bader_charge_e": -1.94, "work_function_eV": 6.17, "largest_move_of_a_slab_atom_Å": 0.63, "the_last_copy_is_bonded": "N to 2 Mo and 1 Si", "the_last_copy's_wavenumbers_cm-1": "470 492 565", "structure_Å": "N 7.15 4.06 0.87; N 0.55 7.50 0.95; N 8.35 8.13 -0.15; N 4.10 4.43 0.95; N 7.50 0.95 0.83; N 0.44 0.49 0.98; N 3.57 7.44 0.80; N 3.05 1.78 0.23"}}, {"copies": 10, "per_nm²": 9.9, "mean_of_all_copies_eV": {"rev-vdW-DF2": -0.51, "r²SCAN+rVV10": -0.59, "optB88-vdW": -0.56, "RPBE": -0.04}, "in_rev-vdW-DF2": {"copies_by_their_bonds": {"N to 2 Mo and 2 Si": 5, "N to 1 Mo and 2 Si": 5}, "bonds_to_the_slab_Å": {"N–Mo": "2.04 to 2.42", "N–Si": "1.68 to 1.82"}, "to_the_nearest_other_copy_Å": "2.52 to 3.04", "copies_under_a_slab_atom": 1, "mean_bader_charge_e": -1.99, "work_function_eV": 5.08, "largest_move_of_a_slab_atom_Å": 1.76, "the_last_copy_is_bonded": "N to 1 Mo and 2 Si", "the_last_copy's_wavenumbers_cm-1": "422 575 781", "structure_Å": "N 4.71 2.37 -0.09; N 9.80 2.79 -0.07; N 11.95 4.77 0.01; N 7.21 10.83 0.94; N 10.95 0.34 0.98; N 3.57 6.95 1.13; N 5.74 7.09 -0.14; N 3.43 -0.60 -0.08; N 7.24 3.82 0.75; N 10.77 7.37 0.83"}}, {"copies": 12, "per_nm²": 11.9, "mean_of_all_copies_eV": {"rev-vdW-DF2": -0.66, "r²SCAN+rVV10": -0.77, "optB88-vdW": -0.71, "RPBE": -0.18}, "in_rev-vdW-DF2": {"copies_by_their_bonds": {"N to 2 Mo and 2 Si": 6, "N to 1 Mo and 2 Si": 6}, "bonds_to_the_slab_Å": {"N–Mo": "2.07 to 2.36", "N–Si": "1.68 to 1.79"}, "to_the_nearest_other_copy_Å": "2.82 to 2.86", "copies_under_a_slab_atom": 4, "mean_bader_charge_e": -2.02, "work_function_eV": 5.25, "largest_move_of_a_slab_atom_Å": 1.2, "the_last_copy_is_bonded": "N to 2 Mo and 2 Si", "the_last_copy's_wavenumbers_cm-1": "356 541 782", "structure_Å": "N 2.78 9.43 -0.07; N 7.36 3.60 1.02; N -0.06 2.76 -0.01; N 6.37 6.05 -0.06; N 3.77 6.94 0.83; N 0.94 0.28 0.95; N 8.38 8.22 -0.06; N 1.89 4.86 -0.02; N 0.86 7.41 1.02; N 8.04 0.74 0.83; N 4.44 4.04 0.95; N 5.49 1.54 -0.07"}}, {"copies": 14, "per_nm²": 13.9, "mean_of_all_copies_eV": {"rev-vdW-DF2": -0.75, "r²SCAN+rVV10": -0.86, "optB88-vdW": -0.78, "RPBE": -0.23}, "in_rev-vdW-DF2": {"copies_by_their_bonds": {"N to 2 Mo and 2 Si": 6, "N to 1 Mo and 2 Si": 6, "N to 3 Mo and 1 Si": 2}, "bonds_to_the_slab_Å": {"N–Mo": "2.01 to 2.37", "N–Si": "1.68 to 1.78"}, "to_the_nearest_other_copy_Å": "2.72 to 2.88", "copies_under_a_slab_atom": 4, "mean_bader_charge_e": -1.97, "work_function_eV": 5.36, "largest_move_of_a_slab_atom_Å": 1.22, "the_last_copy_is_bonded": "N to 3 Mo and 1 Si", "the_last_copy's_wavenumbers_cm-1": "405 591 762", "structure_Å": "N 2.80 9.30 -0.03; N 7.43 3.58 0.87; N -0.05 2.69 -0.04; N 6.40 5.95 -0.03; N 3.83 6.89 1.02; N 0.99 0.23 1.04; N 8.48 8.20 -0.03; N 1.96 4.86 -0.04; N 0.88 7.35 0.87; N 8.10 0.67 1.02; N 4.49 4.00 1.04; N 5.62 1.52 -0.03; N 3.05 1.83 -0.91; N 5.92 8.49 -0.91"}}, {"copies": 15, "per_nm²": 14.9, "mean_of_all_copies_eV": {"rev-vdW-DF2": -0.77, "r²SCAN+rVV10": -0.89, "optB88-vdW": -0.8, "RPBE": -0.24}, "in_rev-vdW-DF2": {"copies_by_their_bonds": {"N to 2 Mo and 2 Si": 6, "N to 1 Mo and 2 Si": 6, "N to 3 Mo and 1 Si": 3}, "bonds_to_the_slab_Å": {"N–Mo": "2.00 to 2.35", "N–Si": "1.68 to 1.74"}, "to_the_nearest_other_copy_Å": "2.72 to 2.82", "copies_under_a_slab_atom": 6, "mean_bader_charge_e": -1.95, "work_function_eV": 5.43, "largest_move_of_a_slab_atom_Å": 1.22, "the_last_copy_is_bonded": "N to 3 Mo and 1 Si", "the_last_copy's_wavenumbers_cm-1": "407 592 759", "structure_Å": "N 2.80 9.29 -0.02; N 0.91 7.33 1.02; N 8.09 0.65 1.02; N 5.93 8.48 -0.93; N 3.85 6.90 1.02; N 7.45 3.56 1.02; N 2.03 4.87 -0.02; N 5.63 1.53 -0.02; N 9.52 5.14 -0.93; N 4.50 3.99 1.02; N 6.39 5.96 -0.02; N -0.06 2.62 -0.02; N 8.48 8.20 -0.02; N 1.00 0.22 1.02; N 3.08 1.80 -0.93"}}, {"copies": 17, "per_nm²": 16.9, "mean_of_all_copies_eV": {"rev-vdW-DF2": -0.64, "r²SCAN+rVV10": -0.75, "optB88-vdW": -0.68, "RPBE": -0.11}, "in_rev-vdW-DF2": {"copies_by_their_bonds": {"N to 2 Mo and 2 Si": 5, "N to 1 Mo and 2 Si": 4, "N to 2 Mo and 1 Si": 3, "N to 3 Mo and 1 Si": 2, "N to 3 Mo and 2 Si": 1, "N to 2 Si": 1, "N to 4 Mo and 1 Si": 1}, "bonds_to_the_slab_Å": {"N–Mo": "1.84 to 2.53", "N–Si": "1.65 to 1.85"}, "to_the_nearest_other_copy_Å": "2.45 to 2.85", "copies_under_a_slab_atom": 9, "mean_bader_charge_e": -1.84, "work_function_eV": 5.57, "largest_move_of_a_slab_atom_Å": 1.2, "the_last_copy_is_bonded": "N to 2 Mo and 2 Si", "the_last_copy's_wavenumbers_cm-1": "364 558 878", "structure_Å": "N 8.49 0.74 -0.65; N 0.15 9.80 -0.56; N 9.21 5.15 0.11; N 3.02 2.17 0.00; N 1.67 5.10 -0.03; N 9.61 0.24 1.93; N 6.98 3.94 1.36; N 2.87 9.54 -0.06; N 4.10 4.49 1.27; N 8.39 8.05 -0.15; N 5.78 1.54 -0.12; N 6.37 6.01 -0.08; N 3.78 5.93 -0.96; N 0.52 7.84 1.19; N 5.63 8.59 0.01; N 3.33 7.30 1.28; N 0.07 2.50 0.00"}}, {"copies": 18, "per_nm²": 17.9, "mean_of_all_copies_eV": {"rev-vdW-DF2": -0.66, "r²SCAN+rVV10": -0.78, "optB88-vdW": -0.69, "RPBE": -0.13}, "in_rev-vdW-DF2": {"copies_by_their_bonds": {"N to 2 Mo and 2 Si": 7, "N to 1 Mo and 2 Si": 3, "N to 2 Mo and 1 Si": 3, "N to 4 Mo and 1 Si": 2, "N to 2 Si": 2, "N to 3 Mo and 1 Si": 1}, "bonds_to_the_slab_Å": {"N–Mo": "1.85 to 2.58", "N–Si": "1.62 to 1.85"}, "to_the_nearest_other_copy_Å": "2.41 to 2.83", "copies_under_a_slab_atom": 9, "mean_bader_charge_e": -1.84, "work_function_eV": 5.71, "largest_move_of_a_slab_atom_Å": 1.39, "the_last_copy_is_bonded": "N to 2 Si", "the_last_copy's_wavenumbers_cm-1": "260 701 882", "structure_Å": "N 6.74 3.53 -0.08; N 0.33 0.67 1.33; N -0.09 2.83 -0.03; N 5.52 1.35 0.01; N 4.29 4.18 1.26; N 9.41 5.50 -0.04; N 5.56 8.61 0.05; N 8.27 8.22 -0.03; N 6.42 6.00 -0.18; N 0.19 9.39 -0.82; N 2.78 1.95 0.06; N 2.01 4.76 -0.01; N 0.49 7.84 1.40; N 2.82 9.34 0.16; N 3.28 6.94 1.56; N 1.94 7.31 -0.79; N 8.39 0.99 -0.53; N 7.78 1.94 2.06"}}], "denser_layers": "With 19 copies PET-MAD's relaxations left no such layer: two copies came within bonding distance (32 starts). DFT didn't try that count. So the last row is where the search ended, and a real layer may saturate before or after it.", "unevenness": "In rev-vdW-DF2 these counts lie above patches of a thinner and a denser layer: 4 (0.19 eV a cell), 6 (0.99 eV a cell), 8 (1.80 eV a cell), 10 (2.60 eV a cell), 12 (1.29 eV a cell), 14 (0.31 eV a cell), 17 (0.87 eV a cell). Either the copies gather into islands, or the denser layer rebuilds the face, or the cell or the search missed a lower arrangement.", "whether_the_methods_agree_on_further_copies": {"margin_eV": 0.05, "on_each_member's_sign": {"agree": 3, "disagree": 1}, "on_each_pair's_order": {"agree": 5, "disagree": 0, "too_close_to_tell": 1}}, "doubts": ["Some of these results are doubtful; see the notes after them."], "notes_on_the_results": {"doubts": ["With 10, 12, 14, 15, 17, 18 in the cell, atoms of the slab move by up to 1.8 Å, which the listed structures don't show. So those energies include a lifting of atoms or a rebuilding of the face, which wasn't searched for itself. They can lie several eV a cell above the lowest, so no further copy's energy is listed between such a row and the next."]}, "run_times": ["a search for a fragment's layers with the learned potential PET-MAD (75 atoms): 3,677 s on 16 vCPUs (Intel Xeon).", "anneals by molecular dynamics, and relaxations with a learned potential, and not DFT, 10 runs (55 to 72 atoms): 86 to 150 s each on one shared H100.", "relaxations with a learned potential, and not DFT, 10 runs (55 to 72 atoms): 1 to 2 s each on one shared H100.", "rev-vdW-DF2 relaxation of a slab in our DFT code, 38 runs (54 to 72 atoms): 20 to 231 s each on 16 vCPUs (AMD EPYC, Intel Xeon).", "rev-vdW-DF2 single point on a slab in our DFT code, with a search for lower electronic states, 12 runs (54 to 72 atoms): 14 to 478 s each on 16 vCPUs (AMD EPYC, Intel Xeon).", "r²SCAN+rVV10 single point on a slab in our DFT code, with a search for lower electronic states, 11 runs (54 to 72 atoms): 71 to 384 s each on 16 vCPUs (AMD EPYC, Intel Xeon).", "optB88-vdW single point on a slab in our DFT code, with a search for lower electronic states, 11 runs (54 to 72 atoms): 19 to 77 s each on 16 vCPUs (AMD EPYC, Intel Xeon).", "RPBE single point on a slab in our DFT code, with a search for lower electronic states, 11 runs (54 to 72 atoms): 16 to 40 s each on 16 vCPUs (AMD EPYC, Intel Xeon).", "rev-vdW-DF2 force constants of an adsorbate by finite differences in our DFT code, 10 runs (55 to 72 atoms): 51 to 109 s each on 16 vCPUs (AMD EPYC, Intel Xeon)."]}